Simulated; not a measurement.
{"formula": "CaWON2", "space_group": "Pmc2_1", "property": "orbital make-up of the electronic states", "method": {"name": "r²SCAN, with Löwdin's projections of the states", "program": "our DFT code", "known_error": "In our tests on 61 crystals, our DFT code and VASP agreed within 0.05 eV on a centre and 1 point on a share nine times in ten, but another choice of orbitals often changes a share by 10 to 60% of itself, and typically moves a centre by 0.1 eV, or by 0.3 for an early metal's d and 0.7 for a metal's p."}, "notes": ["Our DFT code projects the states on free atoms' orbitals, made orthogonal by Löwdin's method, and our own script averages over energy, so counts and shares are approximate.", "A shell's centre is the mean energy of the middle 80% of its filled states, over all its element's atoms, and its marks are the means around their 10% and 90% points. Its count includes its share of the bonds, so a formally empty shell has one too.", "What a shell has below the lowest energy that is counted, as in the 2s bands of N, O and F, is left out, so its count can be short.", "Energies are from the valence-band top, and states are counted down to −12 eV. A shell may have gaps between its marks, so its centre is a mean and needn't be a level. Weight in a distant band can pull a mark far out, and the centre too.", "The shares of the highest filled and the lowest empty state are means over any states that are degenerate with them. Those within 0.3 eV can differ, since a flatter band nearby can outweigh that state.", "The rest of the states lies in shells that aren't named, such as most elements' outer s, or in no orbital, as between the atoms. Most metals' empty p shells aren't projected on, so their neighbours' counts and shares take in part of that weight.", "The empty d shell of Ca is projected on for the shares, and not for the counts.", "The d shell of Ca is wide enough to take in part of the neighbours' states, so its weight in the filled states can be too high.", "These states are calculated without spin–orbit coupling, which would split W 5d.", "The remaining notes are on the crystal's structure and ground state.", "The gap in r²SCAN is typically 20 to 30% too narrow, by our tests."], "structure": {"cell": {"a": 3.626, "b": 6.101, "c": 5.801}, "sites": [["Ca", "2a", 0, 0.1614, 0], ["W", "2b", 0.5, 0.3154, 0.4797], ["O", "2b", 0.5, 0.1027, 0.7203], ["N", "2a", 0, 0.2299, 0.4074], ["N", "2b", 0.5, 0.431, 0.1347]], "relaxed_in": "r²SCAN", "starting_structure": "a calculated one from the Open Quantum Materials Database"}, "values": {"filled_shells": {"W 5d": {"electrons_per_atom": 3.4, "centre_eV": -4.42, "lower_mark_eV": -5.5, "upper_mark_eV": -2.0}, "O 2p": {"electrons_per_atom": 5.1, "centre_eV": -3.32, "lower_mark_eV": -5.3, "upper_mark_eV": -1.2}, "N 2p": {"electrons_per_atom": 4.2, "centre_eV": -2.78, "lower_mark_eV": -5.3, "upper_mark_eV": -0.5}}, "shares_within_0.3_eV_of_the_valence_band_top_percent": {"N 2p": 71, "O 2p": 18, "W 5d": 5, "Ca 3d": 4, "the rest": 2}, "shares_within_0.3_eV_of_the_conduction_band_bottom_percent": {"W 5d": 73, "O 2p": 13, "N 2p": 8, "Ca 3d": 4, "the rest": 2}, "shares_of_the_highest_filled_state_percent": {"N 2p": 72, "O 2p": 20, "W 5d": 4, "Ca 3d": 2, "the rest": 2}, "shares_of_the_lowest_empty_state_percent": {"W 5d": 77, "O 2p": 15, "N 2p": 5, "Ca 3d": 3, "the rest": 1}}, "ground_state": {"method": "r²SCAN", "program": "our DFT code", "energy_above_hull_meV_per_atom": 0, "magnetic_order": "none"}, "run_times": {"this_property": ["Our DFT code, r²SCAN single point with density of states, 2 runs (10 atoms, 140 k-points, 1,350-point k-mesh for the density of states): 20 s each on 16 vCPUs (AMD EPYC).", "Of these, the runs added for the analysis of the shells (methods run: r²SCAN) used 5.3 vCPU-minutes.", "Of these, the runs added for the analysis of the band edges (methods run: r²SCAN) used 5.3 vCPU-minutes.", "A calculation may also rest on runs that weren't added for it."]}}